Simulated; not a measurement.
{"formula": "LiAuCl4", "space_group": "C2/c", "property": "refractive index and optical absorption", "method": {"name": "r²SCAN+rVV10 by independent particles, moved to HSE06's gap, without excitons, local fields, phonons or spin–orbit coupling", "program": "dft", "known_error": "In our tests on 54 crystals with direct gaps over 1.2 eV, it missed the refractive index measured below the gap by 3% on average, while Abbe numbers were about a quarter too high, and absorption near the edge was often only half the measured."}, "notes": ["Local fields would lower the index and the absorption most for light polarised perpendicular to its layers. In our tests on four layered semiconductors, that index less the one within the layers was 0.2 to 0.6 too high, so a large birefringence may be half the real one, and a small one many times too small or of the wrong sign. If p, d or f levels of Au form a band edge, spin–orbit coupling mixes them, which can brighten a weak or forbidden transition, though not one that parity forbids, and can shrink the spread between polarisations.", "If this gap lies between the filled and the empty d levels of Au, excitations within that shell can absorb light far below it.", "The onsets share the error of HSE06's gap. In our one test on a compound with trivalent Cu, Ag or Au, the mixed-valent AgO, HSE06's gap was a few tenths of an eV narrower than the measured one, though it often overstates other metals' gaps between d levels.", "Coordinates of k are in the reciprocal axes of the conventional cell.", "The remaining notes are on the crystal's structure and ground state.", "In our tests on compounds of Rh, Ir, Pd, Pt or Au with oxygen or a halogen, the gap in r²SCAN+rVV10 was typically 30 to 50% narrower than HSE06's, which may itself be too wide."], "caution": "The crystal's structure or ground state is in some doubt; see the notes after the results.", "values": {"refractive_index_at_long_wavelengths": 2.07, "electronic_permittivity": 4.27, "refractive_index_at_589_nm": 2.2, "refractive_index_at_589_nm_by_polarisation": {"along b": 1.96, "perpendicular to the bc plane": 2.25, "along c": 2.37}, "birefringence_at_long_wavelengths": 0.325, "birefringence_at_589_nm": 0.402, "abbe_number": null, "onset_of_direct_absorption_at_1_per_μm_eV": 2.81, "onset_above_band_gap_eV": 0.21, "onset_of_direct_absorption_at_10_per_μm_eV": 3.1, "direct_absorption_at_589_nm_per_μm": 0, "efficiency_of_an_ideal_solar_cell_0.5_μm_thick_by_direct_absorption_percent": 6.6}, "structure": {"cell": {"a": 12.579, "b": 3.804, "c": 12.622, "beta": 115.18}, "sites": [["Li", "4e", 0, 0.417, 0.25], ["Au", "4a", 0, 0, 0], ["Cl", "8f", 0.1114, 0.0685, 0.8959], ["Cl", "8f", 0.1365, 0.3151, 0.1543]], "relaxed_in": "r²SCAN+rVV10", "starting_structure": "a calculated one, made by putting other elements into a structure from the Materials Project or the Crystallography Open Database and relaxing it with the learned potential PET-OMat"}, "ground_state": {"method": "r²SCAN+rVV10", "program": "dft", "energy_above_hull_meV_per_atom": 0, "magnetic_order": "none"}, "notes_on_the_results": {"notes": ["Every transition is moved up by 0.98 eV, which makes the least direct gap 2.70 eV, as in HSE06. The band gap in HSE06 is 2.60 eV, and without phonons nothing is absorbed between the two.", "The transition across r²SCAN+rVV10's least direct gap, at the zone-boundary point k = (1, 0, 0), is forbidden or nearly so: its Kane energy 2|p|²/m is under 0.01 eV. The first transition at that point whose mean Kane energy is 1 eV or more lies 1.95 eV higher.", "Some polarisation reaches 1 per μm at 2.77 eV, and at 3.02 eV all of them do, a spread of 0.25 eV. The first polarisation lies at 56° from c and the last at 18° from a, 77° apart.", "Up to 10 eV, the mean ε₂, smoothed by 0.1 eV, has 5 peaks, of which the lowest in energy and the most prominent are 4.9 at 3.9 eV, 2.2 at 4.8 eV, 5.6 at 5.6 eV and 2.2 at 8.3 eV.", "The mean index rises by 0.1501 from 656 to 486 nm, for an Abbe number of 8.0, which doesn't count, since the crystal absorbs at or near those wavelengths.", "Sunlight (AM1.5G) offers 5.1 mA/cm² above the band gap of 2.60 eV, of which a film 500 nm thick on a mirror, with no reflection at its front, absorbs 3.1 by direct transitions. With only the radiative loss of a perfect absorber with that gap, a film's efficiency would be 6.6%.", "In hindsight, the test on AgO probably shows no error of HSE06's.", "The remaining notes are on the crystal's structure and ground state.", "The crystal's relaxation moved far from the starting structure."]}, "run_times": {"this_property": ["HSE06 single point with band energies (12 atoms, 36 k-points, bands at 5 k-points): 21 s on 16 vCPUs (Intel Xeon).", "r²SCAN+rVV10 single point with independent-particle optics (12 atoms, 80 k-points, 40-point k-mesh for the optics, 102 bands, k·p interpolation between the k-points): 1.9 min on 4 vCPUs (Intel Xeon).", "r²SCAN+rVV10 single point with independent-particle optics (12 atoms, 80 k-points, 1 k-point for the optics, 21 empty bands): 37 s on 4 vCPUs (Intel Xeon).", "Together these used 15 vCPU-minutes."]}}